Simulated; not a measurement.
{"formula": "LaIr2Sn2", "space_group": "P2_1/m", "property": "relaxed structure and formation energy", "method": {"name": "r²SCAN", "program": "our DFT code", "known_error": "On alloys and other crystals with few anions or none in our tests, it missed measured formation enthalpies by 0.05 eV per atom and volumes by 1.5% on average. Its competing phases and elements may have used any of our builds. Put on one zero, their energies agreed within 0.13 meV per atom in nine of ten, but about one magnetic run in fifty ended in another state."}, "notes": ["A learned potential took the relaxation's first steps, and DFT finished it. No distortion of lower symmetry was looked for, except any that an order of spins or orbitals brings, so the crystal may be unstable against one.", "The values with spin–orbit coupling rest on a further run, with no atom moved. All the others leave it out. In our tests on six compounds, our DFT code and VASP differed by 0.01 eV per atom on average in the coupling's effect on the formation energy.", "The hull is built from a list of measured and predicted phases of these elements, in the same method. Most of those were relaxed by a learned potential and then loosely by DFT, which in a few left the potential's cell as it was.", "In our tests the cohesive energies of 22 transition metals missed by 0.4 eV per atom on average, and a compound carries its elements' errors in proportion.", "The states at the Fermi level are averaged over about 0.1 eV.", "A label such as Ir1 counts that element's sites, in the structure's order.", "The formation energy is relative to double hcp La, fcc Ir and grey Sn.", "r²SCAN puts grey tin, the reference for Sn, about 0.1 eV per atom too far below white tin, the metal (against the real difference in Mehl et al., arXiv:2010.07168). So a metal's formation energy can be about 0.1 eV too high for each Sn atom, as our fit to measured intermetallics also finds, with a wide scatter. That changes its energy above the hull only where elemental Sn is a competing phase."], "values": {"formation_energy_eV_per_atom": -0.661, "energy_above_hull_meV_per_atom": 19, "cohesive_energy_eV_per_atom": 5.6, "band_gap_eV": 0.0, "states_at_fermi_level_per_eV_per_atom": 0.64, "unenhanced_sommerfeld_coefficient_mJ_per_K2_per_mol_of_atoms": 1.5, "density_g_per_cm3": 11.35, "volume_Å3_per_atom": 22.27, "magnetic_order": "none", "formation_energy_with_spin_orbit_eV_per_atom": -0.65, "band_gap_with_spin_orbit_eV": 0.0, "states_at_fermi_level_with_spin_orbit_per_eV_per_atom": 0.64, "dimensions_of_bonding": 3, "is_polar": false, "nearest_neighbours_Å": {"Ir–Sn": 2.61, "Ir–Ir": 2.66, "La–Ir": 2.97}, "neighbours": {"La": "7 Ir (1 at 2.97 and 6 at 3.44 to 3.52 Å) and 8 Sn at 3.42 to 3.57 Å [1 more Sn at 4.02 Å]", "Ir1": "5 Sn at 2.61 to 2.71 Å and 4 La (2 at 3.44 and 2 at 3.51 Å)", "Ir2": "2 Ir at 2.66 Å, 4 Sn (1 at 2.67, 1 at 2.70 and 2 at 2.74 Å) and 3 La (1 at 2.97 and 2 at 3.52 Å)", "Sn1": "5 Ir at 2.61 to 2.74 Å and 4 La (2 at 3.52 and 2 at 3.57 Å) [1 more La at 4.02 Å]", "Sn2": "4 Ir (2 at 2.67, 1 at 2.70 and 1 at 2.71 Å), 4 Sn (2 at 3.23 and 2 at 3.28 Å) and 4 La (2 at 3.42, 1 at 3.51 and 1 at 3.54 Å) [distorted cuboctahedron]"}, "lowest_mixture_of_other_formulas": [{"formula": "LaIr2Sn4", "space_group": "Pnma", "share_of_atoms": 0.7, "formation_energy_eV_per_atom": -0.604, "structure_is_by_analogy": true}, {"formula": "LaIr2", "space_group": "Fd-3m", "share_of_atoms": 0.3, "formation_energy_eV_per_atom": -0.781, "structure_is_from": "the Materials Project"}], "energy_above_that_mixture_meV_per_atom": -4}, "structure": {"cell": {"a": 4.694, "b": 4.52, "c": 10.543, "beta": 95.29}, "sites": [["La", "2e", 0.2064, 0.25, 0.2529], ["Ir", "2e", 0.2815, 0.25, 0.6318], ["Ir", "2e", 0.851, 0.25, 0.0043], ["Sn", "2e", 0.3296, 0.25, 0.8803], ["Sn", "2e", 0.7544, 0.25, 0.5033]], "relaxed_in": "r²SCAN", "before_relaxation": {"source": "a calculated one from the Alexandria database", "space_group": "P2_1/m", "cell": {"a": 4.73, "b": 4.55, "c": 10.584, "beta": 95.72}, "sites": [["La", "2e", 0.2032, 0.25, 0.2538], ["Ir", "2e", 0.2835, 0.25, 0.6321], ["Ir", "2e", 0.8548, 0.25, 0.0034], ["Sn", "2e", 0.3327, 0.25, 0.8808], ["Sn", "2e", 0.7541, 0.25, 0.5026]]}}, "notes_on_the_results": {"notes": ["The crystal lies 19 meV per atom above another structure of this formula, one built by analogy with a form of LaIr₂Ge₂, in space group P4/nmm. That structure has a formation energy of −0.680 eV per atom and 21.9 Å³ per atom, and is listed with 10 atoms in its primitive cell. On its own mesh of k-points, that structure's gap is zero in r²SCAN.", "No lower state came from starting with parallel or opposed spins."]}, "run_times": {"relaxation_and_ground_state": ["The learned potential PET-MAD, first guess at the structure, which DFT may not use (10 atoms): 13 s on 4 vCPUs (AMD EPYC).", "Our DFT code, r²SCAN single point, 4 runs (10 atoms): from 12 s (168 k-points, light settings) to 16 s (50 k-points, spin-polarised) on 4 vCPUs (AMD EPYC), summing to 56 s.", "Our DFT code, r²SCAN single point, 9 runs: from 11 s (10 atoms, 168 k-points, spin-polarised, light settings) to 36 s (20 atoms, 84 k-points, spin-polarised, light settings) on 16 vCPUs (AMD EPYC), summing to 2.9 min.", "Our DFT code, r²SCAN relaxation (10 atoms, 168 k-points, 8 steps): 23 s on 16 vCPUs (Intel Xeon).", "Our DFT code, r²SCAN single point with band energies (10 atoms, 196 k-points, bands at 312 k-points): 19 s on 16 vCPUs (AMD EPYC).", "Our DFT code, r²SCAN single point with density of states (10 atoms, 96 k-points, 768-point k-mesh for the density of states): 13 s on 16 vCPUs (AMD EPYC).", "Our DFT code, r²SCAN+SOC single point with density of states (10 atoms, 96 k-points, 768-point k-mesh for the density of states): 51 s on 16 vCPUs (AMD EPYC).", "Together these used 79 vCPU-minutes."]}}